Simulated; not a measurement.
{"film": "amorphous In–Ga–Zn oxide (In:Ga:Zn = 10:1:1)", "defect": "an oxygen vacancy", "method": "Plane-wave PAW DFT in VASP 6.6.1, with the potentials In_d, Ga_d_GW, Zn, O and H, at 450 eV, in a periodic amorphous cell of about 72 metal atoms, made self-consistent at the one k-point (¼, ¼, ¼). Each run begins with a rough one in PBEsol, which in a charged cell gives a BRMIX warning, as it starts from neutral atoms. Every run is a single point at a structure that r²SCAN relaxed in our DFT code, in a cell that a learned potential had quenched. A defect's structure is a minimum from a search about one site. It needn't be the lowest there, nor its charge the stable one. The cell has one defect for about 100 O, and a uniform background cancels any charge. Its O are matched to the perfect film's by the least movement, which also names any vacant site, and a distance from the defect is from the nearest of that site and its H. The O K edge is the absorption of X-rays by one O's 1s electron, in the dipole approximation, as the mean of three polarisations. The cell is made self-consistent, without spin, with a whole 1s electron or half of one taken from that O and from the cell, in the meta-GGA r²SCAN or LAK. With that density held, the empty levels are found at four special k-points. A line's energy is its level, plus the cost in total energy of the whole hole in the same functional, plus one constant for each method, which puts crystalline ZnO's highest peak at 537.6 eV, the median of seven published spectra, which span 1.1 eV. Lines are Gaussians, 1 eV wide at half height, and there are no vibrations or excitations of a second electron. Everything is for 528 to 548 eV. The edge is where the cross-section first reaches 0.25 Mb, the mean energy is weighted by it, and a peak is a maximum that stands out by 3% of the highest. An initial-state shift is the depth of r²SCAN's 1s level with no hole, less the mean in the perfect cell. For that, the levels of the half of the atoms that lie furthest from the defect are aligned with the perfect cell's. The O is the hydroxyl's, or at a vacancy the one within 4 Å whose level the vacancy changes most, up or down. It's compared with the O at the same site of the perfect film. A film's spectrum would be the mean over all its O. In, Ga and Zn count as bonded to O within 2.65, 2.35 and 2.5 Å, and to H within 2.45, 2.2 and 2.25, and H to O within 1.3.", "film's_making": "The film is modelled by 7 cubic, periodic and stoichiometric cells of 177 atoms, with no surface and no hydrogen of their own. A learned potential cooled each from a melt, at 30 K/ps from 1,900 to 700 K, at no pressure. Most compositions were cooled more slowly, but those like this one then tend to crystallise. 1 more of this film's cells was dropped for beginning to crystallise. r²SCAN relaxed the cells to zero pressure, though a cube keeps a shear stress of about 1 GPa, and aged them: it put a vacancy (neutral, and +2) or a proton at each O, or a hydride beside each metal atom, relaxed, undid that and relaxed again, and kept any form that was over 0.04 eV lower with no O–O or metal–metal bond. A wider search can still find lower ones. A sputtered or ALD film isn't made so, and its structure may differ.", "known_errors": "At three sites in r²SCAN with a whole hole, a 3×3×3 mesh in place of the four k-points changed the cross-section by 1% on average, and moved the edge and peaks by at most 0.1 eV, though a faint peak can come or go. No larger cell was tried, and no second code has repeated a spectrum.", "lab_check": "Six measured peaks of crystalline β-Ga₂O₃, In₂O₃ and Mg(OH)₂ were compared with our nearest ones. On the scale that we had fixed beforehand, from the highest peaks of ZnO and MgO, r²SCAN's with a whole hole were 1.0 eV off on average, or 30% of the peaks' spacing, which misses our bar of 15%. That matched different peaks of MgO, so after seeing the spectra we set the scale here on ZnO alone. On it the miss is 0.5 eV (15%) with a whole hole in either functional, which is no fresh test. Half a hole does as well on the oxides, but gives no separate first peak in the hydroxide. The heights weren't checked, and we found no measured spectrum of a film like these or of a defect.", "series": "O K edges: oxygen vacancies in amorphous In–Ga–Zn oxide (In:Ga:Zn = 10:1:1)", "cell": {"name": "cell 5, site 176", "atoms_with_no_defect": "In60 Ga6 Zn6 O105", "side_Å": 13.35, "film's_density_g/cm³": 6.57}, "charge": "0", "metals_about_the_vacant_site_in_the_perfect_film": "In2Ga", "atoms_within_4_Å_of_the_defect_or_described_below,_by_their_numbers_in_this_cell,_xyz_in_Å": "the vacant site: 0.00 0.00 0.00; Ga 63: 0.69 -0.49 -1.24; In 56: -1.52 -0.40 0.39; O 132: 2.24 0.14 -0.35; In 55: 1.43 1.31 1.25; O 134: 0.75 -0.06 2.79; O 90: 0.45 0.52 -2.81; O 162: -1.09 -2.26 1.46; O 154: -0.28 2.45 1.78; O 133: 0.74 -2.16 -2.08; O 94: -2.79 1.52 0.12; In 48: 0.84 -2.13 2.26; O 122: -2.43 -0.04 2.29; In 40: -1.53 3.18 0.08; O 79: 2.52 -2.37 0.85; O 140: -3.40 -1.06 -0.49; O 143: -0.09 3.44 -1.38; O 112: 2.43 2.86 0.30; In 3: -1.10 1.09 3.58", "O": "atom 132", "is": "the most changed O within 4 Å", "neighbours_(and_how_many_O_each_metal_has)": "Ga at 1.89 Å (3 O), In at 2.14 Å (5 O), In at 2.29 Å (5 O), In at 2.29 Å (6 O)", "from_the_defect_Å": 2.27, "in_the_perfect_film": "Ga at 1.85 Å (4 O), In at 2.15 Å (6 O), In at 2.17 Å (5 O), In at 2.31 Å (6 O)", "moved_from_there_Å": 0.34, "initial-state_shift_in_r²SCAN_eV": 0.78, "of_which_the_change_from_the_perfect_film_eV": 0.49, "absorption_in_the_perfect_film": {"cross-section_in_Mb_at_every_0.5_eV_from_528_eV": {"r²SCAN, whole hole": "0.00 0.00 0.00 0.00 0.00 0.01 0.03 0.09 0.22 0.41 0.64 0.93 1.20 1.22 0.90 0.57 0.44 0.54 0.63 0.62 0.63 0.63 0.62 0.63 0.66 0.72 0.71 0.59 0.52 0.46 0.37 0.32 0.33 0.33 0.32 0.34 0.34 0.34 0.38 0.42 0.43", "r²SCAN, half a hole": "0.00 0.00 0.00 0.00 0.01 0.03 0.07 0.15 0.27 0.39 0.53 0.79 1.19 1.35 1.09 0.68 0.53 0.63 0.70 0.73 0.78 0.78 0.71 0.69 0.81 0.92 0.85 0.74 0.66 0.55 0.46 0.44 0.42 0.40 0.39 0.39 0.39 0.40 0.44 0.45 0.48", "LAK, whole hole": "0.00 0.00 0.00 0.00 0.00 0.01 0.04 0.11 0.25 0.43 0.65 0.93 1.16 1.15 0.85 0.56 0.45 0.54 0.60 0.57 0.58 0.58 0.57 0.58 0.63 0.67 0.68 0.58 0.50 0.44 0.37 0.34 0.34 0.34 0.34 0.34 0.34 0.34 0.37 0.41 0.42"}, "peaks_in_eV_(and_Mb)": {"r²SCAN, whole hole": "534.3 (1.26), 540.7 (0.73)", "r²SCAN, half a hole": "534.4 (1.36), 538.2 (0.79), 540.5 (0.92)", "LAK, whole hole": "534.2 (1.20), 540.8 (0.69)"}, "edge_eV": {"r²SCAN, whole hole": 532.09, "r²SCAN, half a hole": 531.9, "LAK, whole hole": 532.01}, "mean_energy_eV": {"r²SCAN, whole hole": 538.74, "r²SCAN, half a hole": 538.94, "LAK, whole hole": 538.73}}, "absorption_with_the_defect": {"cross-section_in_Mb_at_every_0.5_eV_from_528_eV": {"r²SCAN, whole hole": "0.00 0.00 0.00 0.00 0.00 0.02 0.10 0.26 0.43 0.60 0.83 0.98 1.01 0.98 0.83 0.68 0.61 0.58 0.60 0.62 0.63 0.60 0.57 0.55 0.49 0.47 0.53 0.52 0.45 0.39 0.36 0.33 0.36 0.40 0.38 0.36 0.35 0.35 0.37 0.38 0.37", "r²SCAN, half a hole": "0.00 0.00 0.00 0.00 0.02 0.06 0.17 0.35 0.48 0.64 0.83 0.97 1.09 1.16 0.98 0.73 0.69 0.73 0.74 0.81 0.79 0.74 0.72 0.64 0.58 0.62 0.67 0.63 0.54 0.47 0.41 0.41 0.46 0.46 0.44 0.41 0.40 0.41 0.42 0.41 0.41", "LAK, whole hole": "0.00 0.00 0.00 0.00 0.00 0.03 0.12 0.28 0.43 0.61 0.83 0.94 0.98 0.96 0.83 0.71 0.63 0.56 0.54 0.54 0.56 0.54 0.52 0.52 0.46 0.45 0.51 0.52 0.44 0.38 0.35 0.34 0.37 0.41 0.39 0.37 0.35 0.35 0.36 0.37 0.36"}, "peaks_in_eV_(and_Mb)": {"r²SCAN, whole hole": "534.0 (1.01), 537.9 (0.63), 541.2 (0.54), 544.6 (0.40)", "r²SCAN, half a hole": "534.4 (1.17), 537.7 (0.82), 541.0 (0.67), 544.2 (0.47)", "LAK, whole hole": "534.2 (0.98), 541.3 (0.53), 544.6 (0.41)"}, "edge_eV": {"r²SCAN, whole hole": 531.48, "r²SCAN, half a hole": 531.22, "LAK, whole hole": 531.41}, "mean_energy_eV": {"r²SCAN, whole hole": 538.43, "r²SCAN, half a hole": 538.48, "LAK, whole hole": 538.41}}, "change_from_the_perfect_film_eV": {"edge": {"r²SCAN, whole hole": -0.61, "r²SCAN, half a hole": -0.68, "LAK, whole hole": -0.6}, "mean energy": {"r²SCAN, whole hole": -0.31, "r²SCAN, half a hole": -0.46, "LAK, whole hole": -0.32}}, "run_times": ["r²SCAN ground state, with core levels and field gradients, in VASP, 2 runs (176 to 177 atoms): 656 to 831 s each on 16 vCPUs (AMD EPYC).", "r²SCAN single point with a core hole, and its absorption at that density, in VASP, 2 runs (176 to 177 atoms): 1,876 to 2,855 s each on 16 vCPUs (Intel Xeon).", "r²SCAN single point with half a core hole, and its absorption at that density, in VASP, 2 runs (176 to 177 atoms): 2,745 to 3,055 s each on 16 vCPUs (AMD EPYC, Intel Xeon).", "LAK single point with a core hole, and its absorption at that density, in VASP, 2 runs (176 to 177 atoms): 2,317 to 3,726 s each on 16 vCPUs (AMD EPYC, Intel Xeon).", "LAK ground state, with core levels and field gradients, in VASP, 2 runs (176 to 177 atoms): 570 to 804 s each on 16 vCPUs (Intel Xeon)."]}